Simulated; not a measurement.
{"formula": "ZnBeSe2", "space_group": "I-42d", "property": "Bader charges", "method": {"name": "r²SCAN, with Bader's analysis of the density", "program": "our DFT code", "known_error": "In our tests on over 100 crystals, our DFT code's and VASP's mean charges of an element differed by 0.01 e in the median, and by about 0.3 e at most, in perchlorates, where our DFT code's match a calculation with all the electrons."}, "notes": ["A Bader charge is not an oxidation state: in a salt it's usually smaller, and in an alloy it also counts how the atoms share the space.", "Our own script averages the atoms' charges, and gives any maximum of the density on a bond between two like atoms of a non-metal or metalloid to those atoms.", "The remaining notes are on the crystal's structure and ground state.", "The gap in r²SCAN is typically 20 to 30% too narrow, by our tests."], "values": {"mean_charges_e": {"Zn": 0.83, "Be": 1.64, "Se": -1.23}, "mean_basin_volumes_Å3": {"Zn": 14.2, "Be": 2.4, "Se": 31.2}}, "structure": {"cell": {"a": 5.434, "c": 10.708}, "sites": [["Zn", "4a", 0, 0, 0], ["Be", "4b", 0, 0, 0.5], ["Se", "8d", 0.2813, 0.25, 0.125]], "relaxed_in": "r²SCAN", "starting_structure": "a calculated one, made by putting other elements into a structure from the Materials Project or the Crystallography Open Database and relaxing it with the learned potential PET-OMat"}, "ground_state": {"method": "r²SCAN", "program": "our DFT code", "energy_above_hull_meV_per_atom": 10, "magnetic_order": "none"}, "run_times": {"this_property": ["Our DFT code, r²SCAN single point with Bader charges (8 atoms, 245 k-points): 16 s on 4 vCPUs (Intel Xeon)."]}}